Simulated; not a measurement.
{"formula": "ZnScInS4", "space_group": "Imma", "property": "large polarons", "method": {"name": "r²SCAN, by Fröhlich's model and Feynman's solution of it, from the band masses, the Born charges and the vibrations at Γ", "program": "dft", "known_error": "In our tests on six simple semiconductors and halides, the electrons' coupling lay within 20% of the value that follows from measurements in five (listed by Devreese, arXiv:cond-mat/0004497) and was half of it in CuCl (whose measured phonon we took from memory), and holes, edges of d or f bands and compounds of Pb, Bi or Po weren't tested."}, "notes": ["Spin–orbit coupling is left out. Where an edge is made of the levels of In, other than s levels, it can change that carrier's mass severalfold, and the other values change with the mass.", "Masses are in electron masses, at the polar phonons' energy from each band edge, and α is the Fröhlich coupling. The model leaves out short-range forces, which can trap a carrier whatever its α.", "The remaining notes are on the crystal's structure and ground state.", "The gap in r²SCAN is typically 20 to 30% too narrow, by our tests."], "values": {"electron_frohlich_coupling": 1.02, "electron_polaron_binding_meV": 43, "electron_polaron_mass_m_e": 0.6, "hole_frohlich_coupling": 1.41, "hole_polaron_binding_meV": 59, "hole_polaron_mass_m_e": 0.98, "mean_longitudinal_polar_phonon_meV": 41}, "structure": {"cell": {"a": 7.419, "b": 7.496, "c": 10.636}, "sites": [["Zn", "4e", 0, 0.25, 0.6273], ["Sc", "4c", 0.25, 0.25, 0.25], ["In", "4a", 0, 0, 0], ["S", "8h", 0, 0.0109, 0.2492], ["S", "8i", 0.2438, 0.25, 0.0062]], "relaxed_in": "r²SCAN", "starting_structure": "a calculated one from the Alexandria database"}, "ground_state": {"method": "r²SCAN", "program": "dft", "energy_above_hull_meV_per_atom": 20, "magnetic_order": "none"}, "notes_on_the_results": {"notes": ["ε∞ is 6.71 and ε₀ is 14.4, and 1/ε∞ − 1/ε₀, as a mean over directions, is 0.0796. The longitudinal polar modes that screen most lie between 34 and 47 meV.", "Electrons, at Γ: the conductivity mass is 0.50, and α uses ⟨√m⟩² = 0.49. Summed over the polar modes, α is 1.02, and with a mean phonon of 41 meV the length √(ħ/2mω) is 13.7 Å. The polaron is bound by 42.6 meV, and its mass is 0.60.", "Holes, at Γ: the conductivity mass is 0.65, and α uses ⟨√m⟩² = 0.96. Summed over the polar modes, α is 1.41, and with a mean phonon of 41 meV the length √(ħ/2mω) is 9.8 Å. The polaron is bound by 59.3 meV, and its mass is 0.98. With the band's anisotropy, the coupling adds to the polaron's mass, to first order, as α = 2.16 would in a round band. By direction and band, the masses run from about 0.20 to 6.4 or more, so one mass stands for them only roughly.", "Each band within 0.12 eV of an edge is calculated out to 0.4 Å⁻¹ from it, and interpolated smoothly between the calculated directions. The conductivity mass is from the carriers' mean squared speed in those bands, by Boltzmann's weights. Their kT is set to two fifths of the phonons' energy, so that a parabolic band's current would be carried at that energy.", "For the coupling and the range of masses, a band is taken as a parabola in each direction, which understates α and the polaron's mass where it flattens further out. Where it doesn't reach the phonons' energy, the parabola is fitted where it comes nearest to that, and is rough. In the coupling, a split-off band counts by its Boltzmann factor at 300 K, or is left out if it's over 0.04 eV away and flat in some direction. A polaron's mass is the conductivity mass times the factor that Feynman's whole solution gives for the ellipsoid that best fits its band."]}, "run_times": {"this_property": ["r²SCAN DFPT Γ-point phonons, permittivity and Born charges with their ground state (14 atoms, 48 k-points, 5×5×5 k-mesh for the density and further k-points of its own for the field's response): 70 s on 16 vCPUs (Intel Xeon).", "r²SCAN single point with band energies (14 atoms, 3×3×3 k-mesh, bands at 56 k-points): 10 s on 16 vCPUs (Intel Xeon).", "r²SCAN single point with band energies (14 atoms, 3×3×3 k-mesh, bands at 169 k-points): 26 s on 4 vCPUs (Intel Xeon).", "Together these used 23 vCPU-minutes."]}}